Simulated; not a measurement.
{"formula": "Pu(TeO3)2", "space_group": "P2_1/c", "property": "refractive index and optical absorption", "method": {"name": "r²SCAN by independent particles, moved to HSE06's gap, without excitons, local fields, phonons or spin–orbit coupling", "program": "dft", "known_error": "We have no test on magnets, and in our tests on 54 other crystals with direct gaps over 1.2 eV, it missed the refractive index measured below the gap by 3% on average."}, "notes": ["Spin–orbit coupling, which is left out, splits a partly filled f shell, and may change the gap and this spectrum markedly.", "The onsets share the error of HSE06's gap. We have no test on such magnets, and in our tests on four magnetic dioxides of actinides HSE06 missed the measured gap by 0.3 eV on average.", "Coordinates of k are in the reciprocal axes of the conventional cell.", "The remaining notes are on the crystal's structure and ground state.", "A partly filled 5f shell has several states in r²SCAN, and a calculation can end in one that is up to 0.1 eV per atom above the lowest, with another gap and another ranking of the magnetic orders.", "r²SCAN puts the filled 5f levels of plutonium too high and the empty ones too low, so the real gap may be much wider than r²SCAN's, as it was by 1.5 to 2 eV in our tests of three dioxides.", "r²SCAN can choose the wrong magnetic order, or give one to a crystal that really has none."], "caution": "The crystal's structure or ground state is in some doubt; see the notes after the results.", "values": {"refractive_index_at_long_wavelengths": 2.11, "electronic_permittivity": 4.47, "refractive_index_at_589_nm": 2.19, "refractive_index_at_589_nm_by_polarisation": {"nearly perpendicular to the ab plane": 2.13, "along b": 2.19, "at 6° from a": 2.25}, "birefringence_at_long_wavelengths": 0.102, "birefringence_at_589_nm": 0.119, "abbe_number": 16, "onset_of_direct_absorption_at_1_per_μm_eV": 2.87, "onset_above_band_gap_eV": 0.08, "onset_of_direct_absorption_at_10_per_μm_eV": 4.53, "direct_absorption_at_589_nm_per_μm": 0, "efficiency_of_an_ideal_solar_cell_0.5_μm_thick_by_direct_absorption_percent": 5.9}, "structure": {"cell": {"a": 7.009, "b": 11.153, "c": 8.504, "beta": 124.05}, "sites": [["Pu", "4e", 0.2453, 0.0913, 0.0002], ["Te", "4e", 0.2252, 0.0788, 0.4588], ["Te", "4e", 0.2999, 0.7226, 0.5719], ["O", "4e", 0.0394, 0.015, 0.7087], ["O", "4e", 0.0612, 0.2238, 0.3998], ["O", "4e", 0.1209, 0.5915, 0.5612], ["O", "4e", 0.3417, 0.1088, 0.309], ["O", "4e", 0.4906, 0.597, 0.58], ["O", "4e", 0.4747, 0.7527, 0.3343]], "relaxed_in": "r²SCAN", "starting_structure": "a measured one from the Crystallography Open Database"}, "ground_state": {"method": "r²SCAN", "program": "dft", "energy_above_hull_meV_per_atom": 6, "magnetic_order": "ferromagnetic", "kind_of_order_is_decided_in_this_method": false}, "notes_on_the_results": {"notes": ["Every transition is moved up by 1.53 eV, which makes the least direct gap 2.84 eV, as in HSE06. The band gap in HSE06 is 2.79 eV, and without phonons nothing is absorbed between the two.", "The transition across r²SCAN's least direct gap, at a point near k = (0.33, 0, −0.5), is forbidden or nearly so: its Kane energy 2|p|²/m is under 0.01 eV. No transition at that point up to 3.0 eV higher has a mean Kane energy of 1 eV.", "Some polarisation reaches 1 per μm at 2.85 eV, and at 2.96 eV all of them do, a spread of 0.11 eV. The first polarisation lies at 8° from a and the last nearly perpendicular to the ab plane, 90° apart.", "Up to 10 eV, the mean ε₂, smoothed by 0.1 eV, has a peak of 5.6 at 7.5 eV.", "Sunlight (AM1.5G) offers 3.2 mA/cm² above the band gap of 2.79 eV, of which a film 500 nm thick on a mirror, with no reflection at its front, absorbs 2.6. With only the radiative loss of a perfect absorber with that gap, a film's efficiency would be 5.9%. That is as uncertain as the absorption near the edge.", "The shift exceeds the gap that it corrects, so the strength of the absorption near the edge is uncertain. Where that absorption is strong, the index is uncertain too, even at long wavelengths. In a magnet one shift for all transitions is crude, and those within an ion's own shell, which colour many such crystals, are missing. Local fields, which are strong in a molecule or a molecular ion, would lower the index most along its bonds, and can halve the birefringence. With Pu, spin–orbit coupling could lower the edge by anything from almost nothing to about 1.2 eV, and no value from this spectrum is corrected for that. If p, d or f levels of Pu and Te form a band edge, spin–orbit coupling mixes them, which can brighten a weak or forbidden transition, though not one that parity forbids, and can shrink the spread between polarisations. r²SCAN misplaces the f levels of Pu, so the transitions from or to them are unreliable.", "The remaining notes are on the crystal's structure and ground state.", "The ground state's moments on plutonium are the spins alone, without the orbital moments that spin–orbit coupling brings. The real moments on plutonium, and their order, may be quite different, or they may vanish.", "The magnetic order is undecided, since the lowest states are too close to rank with confidence.", "The gap depends on the order: in r²SCAN and on the same k-points, another state, with opposed spins and no net moment, has a gap that is 0.16 eV wider."]}, "run_times": {"this_property": ["HSE06 single point with band energies, 2 runs (36 atoms, 12 k-points, bands at 9 k-points, spin-polarised): 15 to 18 min each on 32 vCPUs (AMD EPYC).", "PBEsol+U single point, 2 runs (36 atoms, 4 k-points, spin-polarised): 33 s to 1.7 min each on 4 vCPUs (AMD EPYC).", "PBEsol+U search for the lowest filling of the orbitals (36 atoms, 4 k-points, spin-polarised, light settings): 5.6 min on 4 vCPUs (AMD EPYC).", "r²SCAN single point with independent-particle optics, with its SCF unconverged, 2 runs (36 atoms, 96 k-points, spin-polarised): 9.1 min (1 k-point for the optics, 95 empty bands) and 9.7 min (162 empty bands) on 16 vCPUs (AMD EPYC).", "r²SCAN single point with independent-particle optics, 2 runs (36 atoms, 96 k-points, spin-polarised): 7.8 min (1 k-point for the optics, 95 empty bands) and 36 min (162 empty bands, k·p interpolation between the k-points) on 16 vCPUs (AMD EPYC).", "Together these used 35 vCPU-hours."]}}